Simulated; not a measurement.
{"material": "Pt13In9", "space_group": "C2/m (12)", "method": "Plane-wave PAW DFT in our DFT code, on a perfect, fully ordered crystal, which may really be disordered, or stable only at another pressure or temperature. The main method, r²SCAN, relaxed it at 0 K within its space group, and searched its primitive cell for a lower electronic or magnetic state. Its Fermi surface is in r²SCAN, PBEsol, LAK (the meta-GGA of Lebeda, Aschebrock and Kümmel), HSE06 and r²SCAN with spin–orbit coupling, all from that structure and any moments, with no further search. Spin–orbit coupling is left out unless it's named. The interpolated bands were cut into sheets at a row of energies, for a thermal mean at 295 K, and Chambers's formula was summed over the electrons' semiclassical orbits on them, without magnetic breakdown. Except in any section on phonons, the scattering isn't calculated. Every state is assumed to have either the same mean free path λ or the same relaxation time, whose size then cancels from the weak-field Hall coefficient. In r²SCAN, PBEsol, LAK, HSE06 and r²SCAN with spin–orbit coupling the sheets are the program's coarser ones, since the run with the usual ones failed. The Hall tensors for assumed scattering in r²SCAN, PBEsol, LAK, HSE06 and r²SCAN with spin–orbit coupling, at 295 K, and any bands' parts of them, come instead from further runs, in which our own code summed the weak-field limit of Chambers's formula over the sheets' triangles, with no orbits. Those sheets were cut at the usual accuracy, though in PBEsol, LAK and HSE06 without the program's optional refinement.", "definitions": "The Hall tensor R is that of E = (R B) × J, and is negative for electrons. Its mean is a third of its trace. The Hall density is 1/|eR|, from that mean, and counts the carriers only for a single round pocket. ρλ is the resistivity times an equal path, and its mean is that of the mean conductivity. The Hall mobility is the size of the mean R over the mean resistivity, so in an anisotropic metal it mixes directions. It's left out where the anisotropy is extreme, or puts it above the mobility for every choice of axes. The ballistic conductance is per area of the named plane. x lies along a, y in the plane of a and b, and z at right angles to both.", "tests": "Our tests, as shares of a Hall tensor's largest component (or of 0.5e-10 m³/C, if that is more), for assumed scattering: in the main method, finer meshes and sheets moved about 4,000 metals' tensors at 0 K by a median 0.3%, about one in 100 by over 10%, and the worst by 56%. Our own sum over the triangles stands in for the orbits where the usual sheets failed, where ρλ differs over tenfold between directions, or where the tensors at 0 and 295 K lie very far apart. In PBEsol, VASP with BoltzTraP2 repeated 131 cells of up to 8 atoms within a median 2.5% for equal paths and 5% for equal times, though a tenth were over about 20% off, and the worst 73%. The finer settings moved the mean transverse magnetoresistance at 100 T nm by a median 0.3% of itself and up to 20%, where it's over 0.001%. HSE06's k-mesh is twice as coarse as the others', and neither it nor the phonons' meshes were tested.", "lab_check": "Our Hall coefficients missed their lab check, which was fixed beforehand for equal paths. In 15 nonmagnetic compounds at room temperature, two of them silicides and none an aluminide, the main method's differed from the measured ones by a median 59%, with one sign wrong, and 5 of 14 elements' signs were wrong too. For equal times the compounds' differed by 57%, with no sign wrong. With the phonons' own scattering they differed by 39%, with no sign wrong, in the 14 that gave a value. Most of the measurements are of films or were read off figures, and three doubtful ones were left out. Other studies of three of our worst misses, which we looked for only afterwards, differ from those used by up to tenfold and lie nearer to ours, so these figures may overstate our errors up to twofold.", "series": ["The In–Pt system: Hall coefficients"], "doubts": ["Some of these results are doubtful; see the notes after them."], "with_the_phonons'_scattering": "Its phonons weren't calculated, so its stability is unchecked too.", "Hall_coefficient_at_295_K_for_assumed_scattering_1e-10_m3_C": {"r²SCAN": {"equal_mean_free_paths": {"xx": -3.9, "xz": 0.092, "yy": 0.38, "zx": 0.166, "zz": -2.16, "mean": -1.89}, "equal_relaxation_times": {"xx": -0.576, "xz": -0.069, "yy": 2.35, "zx": -0.139, "zz": 0.042, "mean": 0.606}}, "PBEsol": {"equal_mean_free_paths": {"xx": -3.78, "xz": 0.105, "yy": 0.58, "zx": 0.214, "zz": -1.14, "mean": -1.45}, "equal_relaxation_times": {"xx": -0.627, "xz": -0.045, "yy": 2.11, "zx": -0.07, "zz": 0.688, "mean": 0.724}}, "LAK": {"equal_mean_free_paths": {"xx": -3.73, "xz": -0.168, "yy": 0.368, "zx": -0.308, "zz": -2.67, "mean": -2.01}, "equal_relaxation_times": {"xx": -0.525, "xz": -0.052, "yy": 2.57, "zx": -0.114, "zz": -0.592, "mean": 0.483}}, "HSE06": {"equal_mean_free_paths": {"xx": -4.09, "xz": 0.569, "yy": 0.588, "zx": 1.06, "zz": -3.1, "mean": -2.2}, "equal_relaxation_times": {"xx": -0.75, "xz": 0.043, "yy": 2.58, "zx": 0.084, "zz": -0.574, "mean": 0.417}}, "r²SCAN with spin–orbit coupling": {"equal_mean_free_paths": {"xx": -2.8, "xz": 0.331, "yy": -0.2, "zx": 0.739, "zz": -0.585, "mean": -1.2}, "equal_relaxation_times": {"xx": -1.06, "xz": 0.315, "yy": 1.81, "zx": 0.868, "zz": 1.78, "mean": 0.846}}}, "its_mean_for_equal_paths": {"sign": "All 5 methods with a value have it negative, though they share that assumption.", "range_across_methods_1e-10_m3_C": 1.0, "as_percent_of_their_mean_size": 57.0, "equal_times_give_the_opposite_sign_in": ["r²SCAN", "PBEsol", "LAK", "HSE06", "r²SCAN with spin–orbit coupling"]}, "by_band_in_r²SCAN_for_equal_paths": {"about": "The bands near the Fermi level, upwards in energy, but for those with next to no part. Two that a screw axis sticks together on a face of the zone count as one.", "bands": [{"percent_of_the_conductivity": 4.8, "part_of_the_mean_Hall_coefficient_1e-10_m3_C": 1.61}, {"percent_of_the_conductivity": 22.6, "part_of_the_mean_Hall_coefficient_1e-10_m3_C": 3.19}, {"percent_of_the_conductivity": 41.8, "part_of_the_mean_Hall_coefficient_1e-10_m3_C": -2.1}, {"percent_of_the_conductivity": 25.6, "part_of_the_mean_Hall_coefficient_1e-10_m3_C": -2.79}, {"percent_of_the_conductivity": 5.2, "part_of_the_mean_Hall_coefficient_1e-10_m3_C": -1.8}]}, "magnetoresistance": {"about": "The rise of the resistivity in a field, in % and to no finer than 0.001, for equal paths. It depends only on the field times the path. A mean is over fields and currents along x, y and z. These values have no lab check.", "transverse_mean": {"r²SCAN": {"100 T nm": 3.9, "1000 T nm": 83.0}, "PBEsol": {"100 T nm": 3.7, "1000 T nm": 80.0}, "LAK": {"100 T nm": 4.1, "1000 T nm": 84.0}, "HSE06": {"100 T nm": 3.8, "1000 T nm": 82.0}, "r²SCAN with spin–orbit coupling": {"100 T nm": 2.9, "1000 T nm": 73.0}}, "longitudinal_mean": {"r²SCAN": {"100 T nm": 2.0, "1000 T nm": 29.0}, "PBEsol": {"100 T nm": 1.9, "1000 T nm": 27.0}, "LAK": {"100 T nm": 2.2, "1000 T nm": 32.0}, "HSE06": {"100 T nm": 2.0, "1000 T nm": 28.0}, "r²SCAN with spin–orbit coupling": {"100 T nm": 1.5, "1000 T nm": 24.0}}, "in_r²SCAN_at_100_T_nm": {"field along x": {"current along x": 3.1, "current along y": 3.8, "current along z": 2.6}, "field along y": {"current along x": 5.9, "current along y": 1.7, "current along z": 2.5}, "field along z": {"current along x": 5.8, "current along y": 2.6, "current along z": 1.3}}}, "Fermi_surface": {"r²SCAN": {"rho_lambda_1e-16_ohm_m2": {"xx": 31.8, "xz": -0.042, "yy": 22.1, "zx": -0.042, "zz": 17.1, "mean": 22.2}, "mean_speed_1e5_m_s": 5.33, "ballistic_conductance_1e15_S_m2": {"(001)": 0.397, "(100)": 0.316, "(010)": 0.332, "(110)": 0.329, "(101)": 0.378, "(011)": 0.38, "(111)": 0.372}}, "PBEsol": {"rho_lambda_1e-16_ohm_m2": {"xx": 32.9, "xz": -0.00688, "yy": 21.6, "zx": -0.00688, "zz": 16.9, "mean": 22.1}, "mean_speed_1e5_m_s": 4.97, "ballistic_conductance_1e15_S_m2": {"(001)": 0.4, "(100)": 0.314, "(010)": 0.337, "(110)": 0.331, "(101)": 0.38, "(011)": 0.382, "(111)": 0.374}}, "LAK": {"rho_lambda_1e-16_ohm_m2": {"xx": 30.4, "xz": -0.073, "yy": 22.4, "zx": -0.073, "zz": 17.1, "mean": 22.0}, "mean_speed_1e5_m_s": 5.47, "ballistic_conductance_1e15_S_m2": {"(001)": 0.396, "(100)": 0.321, "(010)": 0.329, "(110)": 0.33, "(101)": 0.379, "(011)": 0.38, "(111)": 0.373}}, "HSE06": {"rho_lambda_1e-16_ohm_m2": {"xx": 33.0, "xz": -0.15, "yy": 22.2, "zx": -0.15, "zz": 17.3, "mean": 22.5}, "mean_speed_1e5_m_s": 6.17, "ballistic_conductance_1e15_S_m2": {"(001)": 0.392, "(100)": 0.31, "(010)": 0.329, "(110)": 0.325, "(101)": 0.373, "(011)": 0.374, "(111)": 0.367}}, "r²SCAN with spin–orbit coupling": {"rho_lambda_1e-16_ohm_m2": {"xx": 40.0, "xz": 0.0696, "yy": 23.1, "zx": 0.0696, "zz": 18.0, "mean": 24.3}, "mean_speed_1e5_m_s": 4.75, "ballistic_conductance_1e15_S_m2": {"(001)": 0.37, "(100)": 0.281, "(010)": 0.313, "(110)": 0.302, "(101)": 0.35, "(011)": 0.353, "(111)": 0.345}}}, "at_0_K": {"Hall_coefficient_1e-10_m3_C": {"r²SCAN": {"equal_mean_free_paths": {"xx": -5.29, "xz": -0.301, "yy": -0.625, "zx": -0.578, "zz": -2.66, "mean": -2.86}, "equal_relaxation_times": {"xx": -0.895, "xz": -0.178, "yy": 2.5, "zx": -0.361, "zz": -0.057, "mean": 0.515}}}, "largest_change_of_a_component_with_finer_meshes_and_sheets_in_r²SCAN": {"equal_mean_free_paths": {"1e-10_m3_C": 0.016, "percent_of_the_largest_component": 0.3}, "equal_relaxation_times": {"1e-10_m3_C": 0.004, "percent_of_the_largest_component": 0.2}}}, "copper_calculated_likewise": {"Hall_coefficient_at_295_K_1e-10_m3_C": {"with_the_phonons'_scattering": {"r²SCAN": -0.399, "PBEsol": -0.389, "RPBE": -0.477}, "equal_mean_free_paths": {"r²SCAN": -0.357, "PBEsol": -0.358, "LAK": -0.35, "HSE06": -0.375}, "equal_relaxation_times": {"r²SCAN": -0.452, "PBEsol": -0.453, "LAK": -0.444, "HSE06": -0.472}}, "transverse_magnetoresistance_at_100_T_nm_percent": {"r²SCAN": 0.027, "PBEsol": 0.027, "LAK": 0.027, "HSE06": 0.028}}, "structure_in_r²SCAN": {"conventional_cell": {"lengths_A": [11.2617, 8.8728, 9.5683], "angles_deg": [90.0, 125.49, 90.0]}, "primitive_vectors_A": [[5.6309, -4.4364, 0.0], [5.6309, 4.4364, 0.0], [-5.5552, 0.0, 7.7905]], "fractional_sites": [["Pt", 0.0, 0.0, 0.0], ["Pt", 0.0, 0.5, 0.5], ["Pt", 0.5, 0.0, 0.5], ["Pt", 0.754, 0.246, 0.5], ["Pt", 0.246, 0.754, 0.5], ["Pt", 0.2554, 0.2554, 0.0067], ["Pt", 0.7446, 0.7446, 0.9933], ["Pt", 0.4555, 0.4555, 0.6783], ["Pt", 0.5445, 0.5445, 0.3217], ["Pt", 0.9399, 0.4575, 0.1584], ["Pt", 0.5425, 0.0601, 0.8416], ["Pt", 0.0601, 0.5425, 0.8416], ["Pt", 0.4575, 0.9399, 0.1584], ["In", 0.5, 0.5, 0.0], ["In", 0.1796, 0.1796, 0.6208], ["In", 0.8204, 0.8204, 0.3792], ["In", 0.2978, 0.2978, 0.3342], ["In", 0.7022, 0.7022, 0.6658], ["In", 0.8243, 0.2489, 0.8093], ["In", 0.7511, 0.1757, 0.1907], ["In", 0.1757, 0.7511, 0.1907], ["In", 0.2489, 0.8243, 0.8093]]}, "notes_on_the_results": {"doubts": ["The mean Hall coefficient's sign depends on the scattering: r²SCAN's for equal paths is the opposite of that for equal times, and so may be wrong.", "In r²SCAN its bands' parts of the mean Hall coefficient for equal paths nearly cancel, so unequal scattering could change even its sign."]}, "run_times": ["relaxation of the crystal in our DFT code, with no result as it ran out of memory: 910 s on 32 vCPUs (AMD EPYC).", "r²SCAN relaxation of the crystal, with a search for lower electronic states, in our DFT code (22 atoms): 88 s on one H100.", "r²SCAN Fermi sheets at 295 K, with their orbits in a magnetic field, in our DFT code, in which at least one calculation stopped for want of memory: 397 s on 16 vCPUs (AMD EPYC).", "r²SCAN Fermi sheets at 295 K, with their orbits in a magnetic field, in our DFT code (22 atoms): 183 s on 16 vCPUs (AMD EPYC).", "r²SCAN Fermi sheets at 0 K, with their orbits in a magnetic field, in our DFT code, 2 runs (22 atoms): 86 to 298 s each on 16 vCPUs (AMD EPYC, AMD EPYC 9R45).", "PBEsol Fermi sheets at 295 K, with their orbits in a magnetic field, in our DFT code, in which at least one calculation stopped for want of memory: 612 s on 16 vCPUs (AMD EPYC 9755).", "PBEsol Fermi sheets at 295 K, with their orbits in a magnetic field, in our DFT code (22 atoms): 124 s on 16 vCPUs (Intel Xeon).", "LAK Fermi sheets at 295 K, with their orbits in a magnetic field, in our DFT code, in which at least one calculation stopped for want of memory: 361 s on 16 vCPUs (AMD EPYC).", "LAK Fermi sheets at 295 K, with their orbits in a magnetic field, in our DFT code (22 atoms): 101 s on 16 vCPUs (AMD EPYC).", "HSE06 Fermi sheets at 295 K, with their orbits in a magnetic field, in our DFT code, in which at least one calculation stopped for want of memory: 1,418 s on 16 vCPUs (AMD EPYC 9755).", "HSE06 Fermi sheets at 295 K, with their orbits in a magnetic field, in our DFT code (22 atoms): 292 s on 16 vCPUs (AMD EPYC).", "r²SCAN with spin–orbit coupling Fermi sheets at 295 K, with their orbits in a magnetic field, in our DFT code, in which at least one calculation stopped for want of memory, 2 runs: 443 to 531 s each on 16 vCPUs (AMD EPYC 9755, Intel Xeon).", "r²SCAN with spin–orbit coupling Fermi sheets at 295 K, with their orbits in a magnetic field, in our DFT code (22 atoms): 328 s on 32 vCPUs (AMD EPYC).", "r²SCAN Fermi sheets at 295 K, for the sum over their triangles, in our DFT code (22 atoms): 2,146 s on 16 vCPUs (Intel Xeon).", "PBEsol Fermi sheets at 295 K, for the sum over their triangles, in our DFT code (22 atoms): 181 s on 16 vCPUs (Intel Xeon).", "LAK Fermi sheets at 295 K, for the sum over their triangles, in our DFT code (22 atoms): 145 s on 16 vCPUs (AMD EPYC).", "HSE06 Fermi sheets at 295 K, for the sum over their triangles, in our DFT code (22 atoms): 235 s on 16 vCPUs (AMD EPYC).", "r²SCAN with spin–orbit coupling Fermi sheets at 295 K, for the sum over their triangles, in our DFT code, in which at least one calculation stopped for want of memory, 2 runs: 266 to 390 s each on 16 vCPUs (AMD EPYC, Intel Xeon).", "r²SCAN with spin–orbit coupling Fermi sheets at 295 K, for the sum over their triangles, in our DFT code, 2 runs (22 atoms): 643 to 1,887 s each on 32 vCPUs (AMD EPYC, Intel Xeon).", "r²SCAN with spin–orbit coupling Fermi sheets at 295 K, for the sum over their triangles, in our DFT code, in which at least one calculation stopped for want of memory (22 atoms): 1,267 s on 32 vCPUs (Intel Xeon)."]}